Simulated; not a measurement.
{"step": "cyclo[CH(O)CHCHCHCHCH]* → cyclo[CCHCH(O)CHCHCH]* + H*", "face": "Ir(111)", "about": "Part of a network of reactions for the thermal atomic layer deposition of Ir on itself. The slab was cut from the crystal at rev-vdW-DF2's lattice (a = 3.859 Å), and is 11.1 Å thick, with its lowest 67% of atoms held. In rev-vdW-DF2's tests of this slab with Cl, CO and an adatom, a finer k-mesh than the energies' moved an energy of adsorption by up to 0.02 eV (1.0%), a wider cell (where the site was the same) by 0.05 eV (2.3%), and more held layers by 0.06 eV (2.9%), where the percentages are of those energies' mean size.", "method": "Plane-wave PAW DFT in our DFT code. rev-vdW-DF2 made the structures and vibrations, from starts that learned potentials proposed, and r²SCAN+rVV10, optB88-vdW and RPBE are single points on those structures. optB88-vdW is close kin to rev-vdW-DF2, so their agreement shows little, and RPBE has no dispersion, so it binds large fragments too weakly. A star marks what is adsorbed. Each fragment is alone in its cell on a clean face, where a film that grows is crowded and rough. Energies are electronic, with no zero-point energy unless they say so. The slab is Ir96, with its lowest 64 atoms held, in a cell of 1.03 nm² by 27.5 Å, with a dipole correction. Its k-mesh is 2×2 shifted for structures and 3×3 shifted for energies, which are extrapolated from a Gaussian smearing of 0.2 eV. Each energy had a search for lower electronic states. rev-vdW-DF2's also tested for a magnet, and the other methods have spin only where it found one. Wavenumbers are with the slab held still, so by the reduced mass the stretch of a bond to one of its atoms is too low, by up to about half where that atom is much the lighter. Reactants and products are each at their lowest found, and apart, from runs that aren't among those timed here. Atoms count as bonded within 1.22 times the sum of their covalent radii plus 0.1 Å, and hollows of different stacking aren't told apart.", "search": "The learned potential PET-MAD began 18 scans and 40 guesses with the bonds half made, and refined the lowest, which it also tried at 24 other places. Another learned potential climbed from 32 copies of the lowest tops. DFT tried 1 of the lowest paths, and a lower one may exist. Moves between sites and conformers are taken to be faster than the step. One calculator jumped between all these structures, which is the likely cause of any warning on its trajectory's energy.", "known_errors": ["Against 15 barriers of small molecules on Ru, Rh, Ir and NiAl, derived from measurements (three are those of functionals that match molecular beams, one of them RPBE), the mean absolute error was 0.41 eV (46% of the mean size) in rev-vdW-DF2, 0.50 (55%) in r²SCAN+rVV10, 0.35 (39%) in optB88-vdW and 0.16 (18%) in RPBE. On average rev-vdW-DF2 put the 7 from the gas 0.56 eV (77%) too low, the 5 splittings on the surface 0.29 eV (31%) too low and the 3 recombinations 0.28 eV (22%) too high. In rev-vdW-DF2, 29 differences between them of over 0.2 eV (0.87 on average) were 58% off, and 86% had the right sign. So rev-vdW-DF2 missed our pass mark (0.2 eV and 25%, with differences under 50% off and 85% right in sign). RPBE met it. Trends between faces are barely tested. No measured case had a halogen, a precursor or a large ligand, or was on Mo or a silicide.", "A random 162 steps were searched again on PET-MAD alone, about three times as hard and from another seed. In rev-vdW-DF2 its top was over 0.1 eV lower (about 14% of a typical barrier) in 24, and that much higher in 11. Only 10 of the lower ones were converged saddles that lead to the products, and those were at most 0.5 eV lower.", "As a test of the program alone, VASP made r²SCAN+rVV10 single points on the same structures for 1099 steps of smaller fragments without spin. Its barriers differed from our DFT code's by a mean 0.004 eV (0.6% of their mean size), and by at most 0.03."], "outcome": "The top is a saddle that was converged on DFT's forces, with a negative curvature along its mode. DFT relaxations from its two sides gave the structures before and after it. Those could stop at 0.05 eV/Å, so either may be a shelf and no true minimum.", "top_above_the_reactants_eV": {"rev-vdW-DF2": 1.03, "r²SCAN+rVV10": 1.02, "optB88-vdW": 1.11, "RPBE": 1.09, "range": "0.09 eV, 8% of their mean size (0.09 eV without RPBE)"}, "reaction_energy_eV": {"rev-vdW-DF2": 0.54, "r²SCAN+rVV10": 0.5, "optB88-vdW": 0.6, "RPBE": 0.6, "range": "0.10 eV, 18% of their mean size (0.10 eV without RPBE)", "signs": "agree"}, "rates": {"about": "By transition-state theory, at kT/h over the highest in free energy of the top and the two sides, with no tunnelling, diffusion or count of equivalent paths. Where two fragments meet, a constant is per site, and is to be multiplied by both coverages. The adsorbate's atoms vibrate harmonically on a rigid slab, with imaginary modes and those under 50 cm⁻¹ raised to that, which understates the entropy of what is loosely bound.", "°C": [200, 300, 400], "forward": {"rev-vdW-DF2_zero_point_change_to_the_top_eV": -0.19, "rev-vdW-DF2_prefactor_over_the_top_at_300_°C_per_s": "1.5e+13", "log10_rate_constant_per_s": {"rev-vdW-DF2": [4.2, 5.9, 7.0], "r²SCAN+rVV10": [4.3, 5.9, 7.1], "optB88-vdW": [3.4, 5.2, 6.4], "RPBE": [3.5, 5.3, 6.5], "range": [0.9, 0.7, 0.7], "range_without_RPBE": [0.9, 0.7, 0.7]}}, "backward": {"rev-vdW-DF2_zero_point_change_to_the_top_eV": -0.03, "rev-vdW-DF2_prefactor_over_the_top_at_300_°C_per_s": "9.1e+12", "log10_rate_constant_per_s": {"rev-vdW-DF2": [8.1, 9.0, 9.6], "r²SCAN+rVV10": [7.7, 8.7, 9.3], "optB88-vdW": [7.8, 8.8, 9.4], "RPBE": [8.0, 8.9, 9.5], "range": [0.4, 0.3, 0.3], "range_without_RPBE": [0.4, 0.3, 0.3]}}}, "in_rev-vdW-DF2": {"apart": {"cyclo[CH(O)CHCHCHCHCH]*": "O to 1 Ir; C to 1 Ir (×5)", "H*": "H to 1 Ir", "cyclo[CCHCH(O)CHCHCH]*": "O to 1 Ir; C to 1 Ir (×4); C to 2 Ir"}, "along_the_path": {"before": {"eV_against_the_top_on_the_structures_mesh": -1.01, "parting_C6–H7_Å": 1.1, "bonded": "O to 1 Ir; C to 1 Ir (×5)"}, "top": {"eV_against_the_top_on_the_structures_mesh": 0.0, "parting_C6–H7_Å": 1.58, "bonded": "O to 1 Ir; C to 1 Ir (×3); C to 2 Ir; H to 1 Ir"}, "after": {"eV_against_the_top_on_the_structures_mesh": -0.37, "parting_C6–H7_Å": 2.49, "bonded": "O to 1 Ir; C to 1 Ir (×4); C to 2 Ir; H to 1 Ir"}}, "at_the_top": {"bonds_to_the_slab_Å": {"O1–Ir(s)": [2.02], "C4–Ir(s)": [2.1], "C6–Ir(s)": [2.17, 2.26], "H7–Ir(s)": [1.67], "C8–Ir(s)": [2.12], "C12–Ir(s)": [2.16]}, "own_bonds_Å": {"O1–C2": 1.41, "C2–C4": 1.55, "C4–C6": 1.45, "C6–C8": 1.47, "C8–C10": 1.44, "C2–C12": 1.53, "C10–C12": 1.44}, "bader_charge_e": -0.56, "bader_charges_e": {"O1": -0.91, "C2": 0.55, "C4": -0.09, "C6": -0.18, "C8": -0.09, "C10": -0.06, "C12": -0.09}, "work_function_eV": {"clean": 5.75, "with_it": 4.71}, "d_band_centre_of_the_bonded_atoms_when_clean_eV": -2.13, "largest_move_of_a_slab_atom_Å": 0.29, "wavenumbers_cm-1": "914i 104 159 176 281 371 396 418 454 465 503 515 543 608 674 787 803 836 840 885 900 939 958 987 1038 1110 1170 1207 1245 1282 1300 1340 1372 1881 2838 3019 3026 3042 3060", "structure_Å": "O1 0.00 0.00 2.10; C2 -1.12 -0.71 2.58; H3 -1.01 -0.70 3.69; C4 -1.10 -2.18 2.09; H5 -0.24 -2.76 2.44; C6 -2.35 -2.86 1.77; H7 -2.42 -4.43 1.94; C8 -3.63 -2.22 2.08; H9 -4.41 -2.81 2.57; C10 -3.63 -0.79 2.25; H11 -4.57 -0.31 2.56; C12 -2.42 0.00 2.21; H13 -2.51 0.99 2.68; Ir(s) 0.11 0.31 0.11; Ir(s) -1.20 -2.07 -0.01; Ir(s) -2.57 -4.42 0.28; Ir(s) -4.05 -2.02 0.02; Ir(s) -2.62 0.34 0.09"}}, "run_times": ["a search for a fragment's poses with the learned potential PET-MAD (109 atoms): 809 s on 16 vCPUs (AMD EPYC).", "a search for a step's saddles with the learned potential PET-MAD (109 atoms): 1,031 s on 16 vCPUs (AMD EPYC).", "rev-vdW-DF2 search for a saddle and its ends in our DFT code, with the learned potential PET-MAD choosing the steps (109 atoms): 995 s on 16 vCPUs (AMD EPYC).", "rev-vdW-DF2 relaxation of a slab in our DFT code (96 atoms): 58 s on 16 vCPUs (AMD EPYC).", "rev-vdW-DF2 single point on a slab in our DFT code, with a search for lower electronic states, 3 runs (96 to 109 atoms): 30 to 725 s each on 16 vCPUs (AMD EPYC).", "r²SCAN+rVV10 single point on a slab in our DFT code, with a search for lower electronic states, 2 runs (96 to 109 atoms): 206 to 352 s each on 16 vCPUs (AMD EPYC).", "optB88-vdW single point on a slab in our DFT code, with a search for lower electronic states, 2 runs (96 to 109 atoms): 52 to 113 s each on 16 vCPUs (AMD EPYC).", "RPBE single point on a slab in our DFT code, with a search for lower electronic states, 2 runs (96 to 109 atoms): 39 to 83 s each on 16 vCPUs (AMD EPYC).", "searches for saddles and their ends with a learned potential, and not DFT (109 atoms): 11 s on one shared H100.", "rev-vdW-DF2 force constants of an adsorbate by finite differences in our DFT code, 3 runs (109 atoms): 603 to 906 s each on 16 vCPUs (AMD EPYC)."]}